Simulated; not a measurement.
{"series": "Mo in place of Rh at the grain boundaries of RhAl (CsCl type)", "what_changes": "the boundary", "about": "These values are gathered from the members' own records, and the series may have further members that aren't given here. A pair of members is compared in the methods that have both. The methods disagree on it if two put it in opposite orders, each by more than any stated margin, and it's otherwise too close to tell if one is within that margin. Signs are counted likewise. A percentage is null where the mean size is within the margin. Agreement between methods doesn't show that they're right.", "quantities": [{"quantity": "segregation energy, in eV: the guest's lowest form at the boundary less its lowest in the bulk, so negative where it's bound", "methods_and_checks": ["r²SCAN relaxations, from a learned potential's search, with the other methods as single points on those structures, scaled to their own lattices. They're at 0 K, with one guest in a small periodic cell. A guest is kept to its named sort of site, in the bulk too, though it may prefer another. In our tests on 6 cases in conducting compounds, twice the area moved the lowest segregation energy by 0.03 eV on average (3% of the mean size, and at most 0.05 eV), and the change in the work of separation by 0.02 eV on average (2% of the mean size, and at most 0.03 eV). Harder searches on other potentials found a form over 0.05 eV lower, in the bulk or at the boundary, in 1 of 20 random cases, and on the faces in 1 of 20. The wider cells were of NiAl, RuAl and TiN, the searches were in those, ZrN and TaN, and neither had a silicide or an antisite. Too few measurements could be compared to pass or fail our segregation energies in conducting compounds. Against the only one, a loosely measured free energy in NiAl, r²SCAN bound the guest too strongly, by 438% of the measured size."], "members": [{"member": "Σ3 (112)[1-10] symmetric tilt boundary", "r²SCAN": -0.26, "PBEsol": -0.26, "RPBE": -0.22}, {"member": "Σ5 (310)[001] symmetric tilt boundary", "r²SCAN": -0.56, "PBEsol": -0.52, "RPBE": -0.45}, {"member": "Σ3 (111)[1-10] symmetric tilt boundary", "r²SCAN": -0.62, "PBEsol": -0.59, "RPBE": -0.51}], "agreement": {"margin": 0.05, "all methods": {"on_each_member's_sign": {"agree": 3, "disagree": 0}, "on_each_pair's_order": {"agree": 3, "disagree": 0}}, "PBEsol against r²SCAN": {"on_each_member's_sign": {"agree": 3, "disagree": 0}, "on_each_pair's_order": {"agree": 3, "disagree": 0}, "mean_difference": 0.0233, "mean_absolute_difference_as_percent_of_the_mean_size": 4.9, "mean_absolute_difference_in_changes_between_members_as_percent_of_their_mean_size": 11.1}, "RPBE against r²SCAN": {"on_each_member's_sign": {"agree": 3, "disagree": 0}, "on_each_pair's_order": {"agree": 3, "disagree": 0}, "mean_difference": 0.0867, "mean_absolute_difference_as_percent_of_the_mean_size": 18.1, "mean_absolute_difference_in_changes_between_members_as_percent_of_their_mean_size": 19.4}}}, {"quantity": "change in the ideal work of separation, in eV for each guest, when the boundary is parted into two free faces, with the guest in its lowest form on or just under either face", "methods_and_checks": ["r²SCAN relaxations, from a learned potential's search, with the other methods as single points on those structures, scaled to their own lattices. They're at 0 K, with one guest in a small periodic cell. A guest is kept to its named sort of site, in the bulk too, though it may prefer another. In our tests on 6 cases in conducting compounds, twice the area moved the lowest segregation energy by 0.03 eV on average (3% of the mean size, and at most 0.05 eV), and the change in the work of separation by 0.02 eV on average (2% of the mean size, and at most 0.03 eV). Harder searches on other potentials found a form over 0.05 eV lower, in the bulk or at the boundary, in 1 of 20 random cases, and on the faces in 1 of 20. The wider cells were of NiAl, RuAl and TiN, the searches were in those, ZrN and TaN, and neither had a silicide or an antisite. Too few measurements could be compared to pass or fail our changes to cohesion in conducting compounds. r²SCAN had the right sign for 0 of 2 guests that mechanical tests find to strengthen NiAl's boundaries, or for 2 of 2 with the guest left where the cut finds it. No other compound was checked."], "members": [{"member": "Σ3 (112)[1-10] symmetric tilt boundary", "r²SCAN": 0.77, "PBEsol": 0.83, "RPBE": 0.85}, {"member": "Σ5 (310)[001] symmetric tilt boundary", "r²SCAN": 0.83, "PBEsol": 0.82, "RPBE": 0.83}, {"member": "Σ3 (111)[1-10] symmetric tilt boundary", "note": "Relaxed again without the guest, the host of the lowest form on the faces ends in another form, 0.24 eV below the clean parted cell in r²SCAN. The guest's energies there count from that host. If it takes that form only once the guest has gone, they're too high by as much. So its faces are metastable, and the value of a guest that disturbs them is unsure by up to about 0.3 eV. ", "r²SCAN": 0.68, "PBEsol": 1.2, "RPBE": 1.07}], "agreement": {"margin": 0.05, "all methods": {"on_each_member's_sign": {"agree": 3, "disagree": 0}, "on_each_pair's_order": {"agree": 0, "disagree": 2, "too_close_to_tell": 1}}, "PBEsol against r²SCAN": {"on_each_member's_sign": {"agree": 3, "disagree": 0}, "on_each_pair's_order": {"agree": 0, "disagree": 2, "too_close_to_tell": 1}, "mean_difference": 0.19, "mean_absolute_difference_as_percent_of_the_mean_size": 25.9, "mean_absolute_difference_in_changes_between_members_as_percent_of_their_mean_size": 353.3}, "RPBE against r²SCAN": {"on_each_member's_sign": {"agree": 3, "disagree": 0}, "on_each_pair's_order": {"agree": 0, "disagree": 2, "too_close_to_tell": 1}, "mean_difference": 0.157, "mean_absolute_difference_as_percent_of_the_mean_size": 20.6, "mean_absolute_difference_in_changes_between_members_as_percent_of_their_mean_size": 260.0}}}]}